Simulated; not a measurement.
{"material": "amorphous Ti₆₂N₂₆Zn₁₂", "nominal_atomic_percent": {"N": 26.0, "Ti": 62.0, "Zn": 12.0}, "how_its_cells_were_made": "The learned potential PET-MAD-S 1.6 cooled 6 melts of about 100 atoms (starting temperature 2800 to 3200 K) at 65 to 540 K/ps, with its pressure corrected to DFT's, to 45% of their starting temperature, and then to 300 K in a few ps. VASP, in r²SCAN at one k-point, without spin, then relaxed each glass's atoms and volume at 0 K. Springs keep nitrogen atoms from pairing while a cell is hot, so a real melt might lose that nitrogen as gas. So fast a quench leaves more disorder than a real glass has, and the composition may really crystallise or unmix.", "cell": "Number 5 of 6. One cell's values scatter about the glass's.", "atoms_in_the_cell": {"N": 26, "Ti": 62, "Zn": 12}, "structure": {"method": "A learned potential's quench, relaxed in r²SCAN by VASP.", "cubic_cell_side_angstrom": 11.062, "positions_angstrom": {"N": [[5.71, 5.81, 8.53], [0.99, 3.14, 6.46], [0.33, 0.42, 5.74], [10.83, 10.78, 8.39], [1.44, 10.24, 3.42], [5.22, 0.46, 10.09], [4.36, 2.13, 7.4], [0.71, 5.78, 6.72], [7.95, 6.96, 6.97], [5.18, 8.99, 0.09], [9.7, 2.29, 7.89], [9.63, 9.67, 4.59], [8.8, 9.21, 10.31], [4.22, 2.56, 4.46], [10.31, 2.77, 10.98], [1.41, 1.76, 9.56], [7.12, 1.01, 6.84], [10.4, 8.04, 8.01], [6.92, 8.0, 3.77], [8.5, 9.77, 6.96], [6.35, 8.79, 8.74], [7.24, 2.1, 2.06], [4.45, 6.02, 10.83], [0.27, 10.71, 11.03], [4.18, 7.37, 2.49], [6.85, 3.4, 8.51]], "Ti": [[8.99, 7.69, 0.66], [10.53, 9.67, 6.62], [6.03, 9.72, 4.49], [8.22, 0.1, 5.27], [5.19, 4.01, 7.45], [10.21, 6.17, 3.12], [2.67, 5.17, 10.67], [9.04, 1.85, 1.14], [8.28, 2.7, 3.77], [0.73, 3.59, 9.86], [2.87, 2.43, 5.97], [5.99, 7.25, 10.14], [9.49, 10.37, 0.78], [5.62, 4.31, 10.07], [6.11, 4.37, 4.72], [5.99, 1.48, 8.49], [9.96, 6.74, 6.54], [1.78, 10.81, 9.56], [1.96, 10.61, 5.33], [5.51, 1.46, 5.6], [4.54, 9.69, 9.28], [3.43, 4.3, 3.98], [7.14, 0.16, 2.43], [10.38, 2.12, 5.65], [1.05, 1.56, 0.68], [4.84, 5.45, 1.8], [1.74, 4.21, 1.92], [0.18, 8.5, 3.97], [7.66, 5.36, 8.1], [8.56, 9.05, 3.0], [8.37, 8.33, 8.46], [0.8, 4.64, 4.94], [0.81, 6.74, 8.48], [2.38, 1.23, 3.07], [10.67, 9.23, 9.6], [1.88, 7.22, 5.7], [7.42, 3.99, 1.48], [2.23, 6.57, 2.96], [4.01, 10.83, 0.6], [2.14, 4.53, 7.55], [10.46, 4.18, 7.48], [10.67, 0.12, 3.69], [10.16, 4.41, 1.05], [6.22, 1.7, 0.25], [3.15, 9.02, 3.33], [6.9, 10.03, 10.43], [8.52, 3.2, 9.7], [8.15, 8.34, 5.49], [7.59, 6.29, 3.0], [8.85, 0.47, 7.94], [3.77, 6.46, 8.75], [3.68, 7.77, 0.63], [5.95, 7.35, 7.27], [3.48, 1.95, 9.45], [5.16, 7.06, 4.22], [0.78, 1.35, 7.55], [10.46, 1.11, 9.86], [6.5, 10.12, 7.18], [5.93, 8.58, 1.94], [5.42, 2.49, 2.89], [1.23, 9.76, 1.43], [7.85, 2.85, 6.77]], "Zn": [[10.96, 2.72, 3.07], [3.61, 0.13, 7.32], [4.63, 0.03, 3.01], [7.87, 5.65, 10.81], [4.1, 8.88, 6.02], [2.01, 8.3, 10.07], [3.72, 2.83, 0.9], [3.94, 5.76, 6.05], [2.35, 8.88, 7.71], [9.93, 5.67, 9.67], [8.88, 4.75, 5.19], [0.6, 6.8, 0.65]]}}, "density": {"method": "The volume that VASP's r²SCAN gave after the learned potential's quench.", "known_error": "Against 31 measured amorphous metals it was 3% high on average, and its root-mean-square error in a change was 9%.", "g_per_cm3": 5.05}, "resistivity": {"method": "Calculated by the Kubo–Greenwood formula, in r²SCAN without spin, by our plane-wave PAW DFT code, at 500 eV on a shifted 3×3×3 mesh. The formula's delta function is broadened to a half-width of 0.1 eV at 1/e of its height. The conductivity is averaged over the axes. The structure is VASP's relaxed one, with no thermal motion, so the temperature enters only by the Fermi function. Spin–orbit coupling, localisation beyond the cell, and a real sample's impurities, voids and surfaces are left out.", "known_error": "It narrowly missed our bar on 93 measured amorphous metals with under 40% of Mn, Fe and Co. It was about 10% low on average, and the root-mean-square error of the logarithm was 26% (32% among films), against 53% for one constant. By a split made afterwards, the 71 that are based on transition metals give 21% against 28%, with 83% of clearly different pairs in the right order, where our bar is 85%. All ten that measure over 300 µΩ cm came out at 0.4 to 0.7 of that. Only one of the 93 held nitrogen, and none was a boride or phosphide of an early transition metal.", "cautions": ["Some of these results are doubtful; see the notes after them."], "at_300_k_microohm_cm": 240.0, "at_other_broadenings_microohm_cm": {"0.05 eV": 236.0, "0.2 eV": 225.0, "0.4 eV": 211.0}, "notes_on_the_results": {"cautions": ["In this cell, the program found no broadening at which the conductivity is level at 300 K.", "The ten checked alloys that were calculated at over 200 µΩ cm came out at 0.5 to 1.4 of their measured values, and mostly too low."]}}, "density_of_states": {"method": "Our sums over the same levels, in r²SCAN without spin, by our plane-wave PAW DFT code, each broadened by exp(−x²/s²) with s = 0.15 eV, and counting both spins.", "known_error": "It wasn't checked against measurements. A measured Sommerfeld coefficient is larger than the bare one, by the electrons' coupling to vibrations and spins.", "at_the_fermi_level_per_ev_and_atom": 0.68}, "run_times": ["r²SCAN ground state and Kubo–Greenwood sums in our DFT code (100 atoms): 152 s on 16 vCPUs (AMD EPYC)."]}